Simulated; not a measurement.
{"material": "amorphous SiO₂/largely crystalline HfO₂ with an oxide layer of Pa", "family": "dipole layers between amorphous silica and largely crystalline hafnia", "design": {"dopant": "Pa", "codopant": null, "share": 50}, "added_cations_1e14_per_cm2": {"Pa": 7.26}, "method": "Learned potentials made this structure. NEP89 quenched the two films, and PET-MAD relaxed them, and then, with every mass set to 25 u, melted the middle of the stack at 5000 K, held it at 3200 K for 4.5 ps, cooled it to 1400 K in 9 ps and then to 100 K, and relaxed it. r²SCAN at 500 eV (PAW, Γ point, dipole correction) then relaxed it for up to 12 steps, towards 0.12 eV/Å. Atoms tagged 0 stayed where the potentials put them, and those tagged 2 moved as one body. The undoped stacks' and crystalline oxides' values were calculated beforehand in the DFT code, with the same PAW files. A threshold shift is the vacuum step of a blank, which is the same stack with a layer of HfO₂, less this stack's.", "check_against_measurements": "This method missed its check: for six elements, differences between mean shifts were 0.32 V off, where 0.25 was allowed and predicting no change gives 0.44. That supports a large change's direction, and not its size. The other quantities are unchecked. No measured shift was compared for Pa.", "limits": "There is no silicon channel, gate metal or fixed charge, and the layer was put at the interface by hand. The potentials have no explicit long-range electrostatics. PET-MAD's energies favour large dipoles more than r²SCAN's do, so it probably exaggerates differences between layers. The slab's free faces can set its gap. The melt's height is fixed by an assumed volume for each oxide, which the added thickness mostly repeats.", "note": "This is one small glass. Its step scatters from glass to glass by 0.6 to 1.2 V, depending on the layer, so only the mean of many is a prediction. A state's shares are as the DFT code divides it among the atoms, and another division would give other shares.", "zero_of_the_shifts": "The blank only adds HfO₂ to HfO₂, which should shift nothing, yet its vacuum step lies 0.26 ± 0.05 V from that of the stack with no layer, for an unknown cause. So the zero of these shifts is unsure by about that much, and those from the blank were mostly more negative than the measured ones.", "threshold_shift_of_all_cells_V": {"mean": -0.263, "standard_error": 0.056, "cells": 127, "mean_from_the_stack_with_no_layer": 0.001}, "r2SCAN": {"vacuum_step_hafnia_less_silica_eV": -0.809, "slab_gap_eV": 2.423, "highest_filled_state_shares": {"Si": 0.0, "O": 0.95, "Hf": 0.05, "Pa": 0.0}, "lowest_empty_state_shares": {"Si": 0.01, "O": 0.11, "Hf": 0.0, "Pa": 0.88}, "threshold_shift_V": -0.796, "largest_force_left_eV_per_angstrom": 0.108, "dopants": {"Pa": {"effective_coordination_number": 5.36, "oxygen_bond_angstrom": 2.175, "share_of_its_oxygens_on_Si": 0.29, "share_of_its_oxygens_on_Hf": 0.58}}, "Si_O_Si_bridges": 40, "oxygens_on_one_Si": 16, "O_O_bonds": 0}, "structure_from_the_learned_potentials": {"cell_angstrom": [10.5, 10.5, 30.0], "elements": "Si Si O O Si O O Si O Si Si Si O O O O Si Si O O O O Si O O O O O Si O Si O O O O O Si O Si O Si O O O O O O O O O Si O Si Si Si Si O Si O O O O O Si Si O O O O O O Si O Hf O Hf O O O O O O O O O Hf O Hf Hf O O O O O O Hf Hf O Hf Hf O O O O O O Hf Hf O Hf Hf Hf O O Hf O Hf O O Hf O Hf O O Hf Hf O Hf O O O O O O Hf O O O O Hf O Hf O O O Pa Pa O O O Pa O O O Pa O Pa Pa O O O Pa O O O O O O O Pa O O", "tags": "0110000100011010001011010101101001010110101110000001011100011110110101012221211111212112122112121111211222211121222122222222121122211122112211111111111111111111111111111111", "positions_angstrom": [[4.136, 7.156, 6.354], [7.016, 0.274, 14.964], [2.516, 4.157, 10.364], [8.192, 3.64, 8.672], [0.783, 10.255, 6.006], [3.46, 0.611, 9.038], [5.888, 6.121, 8.572], [6.402, 9.612, 12.06], [10.328, 5.417, 7.951], [1.398, 2.364, 6.499], [1.23, 7.497, 5.925], [8.529, 5.785, 12.179], [3.606, 9.276, 16.382], [1.045, 3.868, 6.075], [5.112, 4.538, 10.879], [9.166, 0.664, 8.871], [3.33, 0.616, 7.43], [4.938, 7.411, 8.969], [5.898, 3.158, 13.066], [4.761, 0.127, 6.891], [2.661, 7.186, 14.813], [0.712, 4.926, 12.123], [5.347, 4.935, 7.55], [5.617, 0.125, 11.012], [4.253, 4.158, 8.46], [5.543, 9.125, 18.521], [7.31, 9.97, 7.107], [1.269, 6.426, 9.946], [9.021, 8.366, 10.864], [4.71, 5.647, 6.235], [8.66, 3.649, 10.177], [0.608, 2.029, 7.88], [0.932, 1.259, 5.37], [1.112, 0.794, 10.165], [3.703, 7.352, 7.913], [4.185, 2.233, 10.669], [5.804, 9.42, 7.175], [7.44, 3.161, 11.119], [10.188, 7.966, 16.32], [8.168, 1.87, 6.725], [0.0, 1.517, 9.305], [9.794, 10.191, 6.602], [9.93, 9.58, 11.275], [7.07, 10.348, 13.368], [5.32, 8.609, 12.749], [0.265, 6.257, 5.482], [1.03, 7.616, 7.554], [5.348, 8.243, 6.107], [2.071, 10.156, 7.024], [5.714, 8.797, 8.679], [7.937, 3.423, 7.099], [9.985, 2.748, 10.266], [8.584, 0.428, 7.349], [4.144, 0.618, 10.505], [4.024, 3.714, 10.024], [1.85, 5.424, 11.083], [6.418, 3.913, 6.922], [10.377, 4.962, 6.388], [2.784, 7.264, 5.497], [4.318, 7.443, 10.415], [3.168, 10.088, 11.351], [8.998, 5.111, 10.772], [6.947, 6.558, 16.635], [0.256, 6.779, 8.719], [6.303, 4.085, 11.851], [9.18, 7.259, 12.096], [2.973, 2.084, 6.801], [9.52, 7.647, 9.446], [0.846, 8.879, 5.155], [9.076, 3.325, 15.145], [8.918, 4.305, 6.144], [5.523, 3.051, 14.632], [3.509, 0.386, 24.781], [10.128, 7.383, 23.318], [5.995, 2.134, 23.018], [8.791, 5.776, 20.547], [5.992, 5.633, 23.025], [9.712, 7.397, 21.259], [9.09, 5.255, 13.608], [4.658, 3.851, 21.179], [5.293, 5.482, 19.002], [3.172, 10.466, 18.896], [0.743, 9.132, 23.025], [0.901, 2.054, 15.215], [0.741, 5.634, 23.031], [8.64, 9.16, 20.652], [9.999, 0.475, 21.225], [2.216, 2.134, 24.41], [1.095, 10.356, 11.916], [8.757, 3.882, 24.786], [8.718, 2.139, 22.822], [4.457, 3.51, 17.226], [0.585, 0.465, 17.391], [3.471, 2.141, 22.826], [4.464, 0.347, 21.229], [10.128, 3.884, 23.315], [0.658, 3.848, 19.535], [5.036, 1.96, 19.172], [8.468, 2.009, 20.75], [3.688, 2.112, 20.668], [5.993, 9.133, 23.022], [0.807, 3.353, 17.539], [1.782, 2.023, 20.079], [3.469, 9.132, 22.829], [3.506, 3.883, 24.784], [8.715, 5.633, 22.829], [2.214, 5.632, 24.414], [0.815, 0.188, 19.558], [2.494, 5.501, 17.095], [3.608, 9.094, 20.545], [2.214, 9.132, 24.413], [8.158, 5.165, 15.729], [8.757, 0.386, 24.776], [8.756, 7.383, 24.788], [7.464, 9.132, 24.41], [7.511, 3.801, 20.13], [10.132, 0.384, 23.309], [6.316, 3.882, 24.835], [3.466, 5.633, 22.828], [7.465, 2.134, 24.406], [3.506, 7.383, 24.783], [4.881, 0.384, 23.311], [6.318, 0.385, 24.836], [1.066, 3.882, 24.842], [7.178, 8.168, 17.677], [7.463, 5.632, 24.413], [5.901, 1.513, 15.11], [3.963, 5.692, 20.481], [1.068, 0.384, 24.836], [1.066, 7.386, 24.845], [6.315, 7.384, 24.838], [1.509, 8.328, 12.427], [7.471, 0.343, 20.553], [0.144, 8.663, 14.874], [4.878, 3.883, 23.31], [8.718, 9.13, 22.827], [10.062, 5.482, 19.182], [2.356, 4.692, 19.996], [0.744, 2.135, 23.022], [4.878, 7.381, 23.312], [9.723, 2.084, 19.152], [3.574, 8.106, 12.048], [3.165, 1.308, 16.451], [9.909, 3.875, 21.204], [1.711, 9.319, 20.627], [2.526, 3.464, 16.241], [6.24, 3.736, 18.322], [4.668, 7.445, 21.243], [2.817, 6.178, 12.168], [7.462, 8.824, 11.074], [0.962, 6.721, 13.806], [6.934, 5.537, 12.283], [3.926, 3.346, 14.653], [8.512, 0.735, 15.416], [9.271, 2.05, 16.965], [6.426, 4.13, 15.429], [3.161, 7.344, 17.087], [1.624, 10.39, 15.678], [8.358, 4.189, 17.416], [8.903, 8.676, 16.909], [9.731, 9.563, 19.154], [0.032, 3.211, 13.571], [3.221, 7.406, 19.18], [7.226, 1.828, 17.688], [1.229, 4.656, 14.655], [0.06, 1.425, 12.708], [7.744, 7.505, 19.566], [2.173, 10.459, 13.799], [1.099, 8.16, 17.124], [4.796, 0.366, 17.581], [9.88, 6.436, 15.846], [6.46, 9.749, 16.125]]}, "structure_after_r2SCAN": {"cell_angstrom": [10.5, 10.5, 30.0], "elements": "Si Si O O Si O O Si O Si Si Si O O O O Si Si O O O O Si O O O O O Si O Si O O O O O Si O Si O Si O O O O O O O O O Si O Si Si Si Si O Si O O O O O Si Si O O O O O O Si O Hf O Hf O O O O O O O O O Hf O Hf Hf O O O O O O Hf Hf O Hf Hf O O O O O O Hf Hf O Hf Hf Hf O O Hf O Hf O O Hf O Hf O O Hf Hf O Hf O O O O O O Hf O O O O Hf O Hf O O O Pa Pa O O O Pa O O O Pa O Pa Pa O O O Pa O O O O O O O Pa O O", "tags": "0110000100011010001011010101101001010110101110000001011100011110110101012221211111212112122112121111211222211121222122222222121122211122112211111111111111111111111111111111", "positions_angstrom": [[4.136, 7.156, 6.354], [6.982, 0.381, 14.943], [2.561, 4.218, 10.422], [8.192, 3.64, 8.672], [0.783, 10.255, 6.006], [3.46, 0.611, 9.038], [5.888, 6.121, 8.572], [6.424, 9.665, 12.056], [10.328, 5.417, 7.951], [1.398, 2.364, 6.499], [1.23, 7.497, 5.925], [8.588, 5.746, 12.196], [3.582, 9.49, 16.371], [1.045, 3.868, 6.075], [5.177, 4.561, 10.828], [9.166, 0.664, 8.871], [3.33, 0.616, 7.43], [4.938, 7.411, 8.969], [5.815, 3.074, 12.939], [4.761, 0.127, 6.891], [2.641, 7.334, 14.878], [0.729, 4.98, 12.164], [5.347, 4.935, 7.55], [5.644, 0.159, 10.988], [4.253, 4.158, 8.46], [5.444, 9.074, 18.357], [7.31, 9.97, 7.107], [1.281, 6.436, 9.943], [9.046, 8.371, 10.908], [4.71, 5.647, 6.235], [8.698, 3.645, 10.166], [0.608, 2.029, 7.88], [0.932, 1.259, 5.37], [1.105, 0.757, 10.151], [3.703, 7.352, 7.913], [4.176, 2.256, 10.65], [5.804, 9.42, 7.175], [7.484, 3.136, 11.101], [10.258, 8.137, 16.299], [8.168, 1.87, 6.725], [0.005, 1.507, 9.298], [9.794, 10.191, 6.602], [9.94, 9.588, 11.36], [7.069, 10.432, 13.363], [5.344, 8.669, 12.753], [0.265, 6.257, 5.482], [1.03, 7.616, 7.554], [5.348, 8.243, 6.107], [2.071, 10.156, 7.024], [5.714, 8.797, 8.679], [7.937, 3.423, 7.099], [10.026, 2.756, 10.24], [8.584, 0.428, 7.349], [4.163, 0.644, 10.493], [4.045, 3.744, 10.027], [1.861, 5.477, 11.114], [6.418, 3.913, 6.922], [10.377, 4.962, 6.388], [2.784, 7.264, 5.497], [4.329, 7.468, 10.424], [3.193, 10.131, 11.359], [9.042, 5.103, 10.77], [7.074, 6.589, 16.69], [0.256, 6.779, 8.719], [6.339, 4.061, 11.81], [9.202, 7.241, 12.129], [2.973, 2.084, 6.801], [9.545, 7.664, 9.478], [0.846, 8.879, 5.155], [9.457, 3.482, 15.444], [8.918, 4.305, 6.144], [5.592, 3.149, 14.535], [3.472, 0.681, 24.828], [10.092, 7.679, 23.364], [5.958, 2.43, 23.064], [8.866, 6.032, 20.585], [5.956, 5.929, 23.071], [9.71, 7.689, 21.276], [9.144, 5.196, 13.627], [4.729, 4.135, 21.206], [5.175, 5.813, 19.062], [3.217, 10.437, 18.85], [0.707, 9.427, 23.072], [1.308, 2.23, 15.089], [0.704, 5.93, 23.077], [8.565, 9.415, 20.699], [9.946, 0.731, 21.248], [2.179, 2.43, 24.456], [1.107, 10.414, 11.948], [8.72, 4.178, 24.833], [8.681, 2.435, 22.868], [4.762, 3.884, 17.114], [0.503, 0.711, 17.325], [3.434, 2.436, 22.872], [4.32, 0.663, 21.24], [10.092, 4.179, 23.361], [0.658, 4.016, 19.535], [4.749, 2.258, 19.13], [8.454, 2.231, 20.843], [3.553, 2.491, 20.742], [5.957, 9.428, 23.069], [1.012, 3.527, 17.581], [1.694, 2.138, 20.085], [3.432, 9.427, 22.875], [3.47, 4.179, 24.83], [8.678, 5.928, 22.876], [2.178, 5.928, 24.461], [0.719, 0.404, 19.518], [2.692, 5.724, 17.178], [3.475, 9.361, 20.663], [2.178, 9.428, 24.459], [8.249, 5.211, 15.746], [8.721, 0.682, 24.823], [8.719, 7.679, 24.834], [7.427, 9.428, 24.457], [7.491, 4.046, 20.224], [10.095, 0.68, 23.356], [6.279, 4.178, 24.882], [3.429, 5.928, 22.874], [7.429, 2.43, 24.453], [3.469, 7.678, 24.829], [4.845, 0.68, 23.358], [6.282, 0.681, 24.882], [1.029, 4.178, 24.888], [7.217, 8.244, 17.656], [7.427, 5.928, 24.459], [5.868, 1.617, 15.111], [3.901, 5.97, 20.576], [1.032, 0.68, 24.882], [1.029, 7.681, 24.892], [6.279, 7.68, 24.885], [1.549, 8.404, 12.454], [7.392, 0.605, 20.697], [0.228, 8.884, 14.898], [4.841, 4.179, 23.357], [8.681, 9.425, 22.874], [10.1, 5.685, 19.17], [2.428, 4.631, 20.152], [0.707, 2.431, 23.069], [4.842, 7.677, 23.358], [9.683, 2.353, 19.19], [3.599, 8.172, 12.054], [3.279, 1.53, 16.621], [9.917, 4.151, 21.233], [1.566, 9.574, 20.639], [2.677, 3.694, 16.307], [6.132, 3.968, 18.569], [4.632, 7.741, 21.291], [2.807, 6.258, 12.206], [7.491, 8.848, 11.106], [1.025, 6.831, 13.854], [6.994, 5.483, 12.298], [4.031, 3.56, 14.683], [8.441, 0.964, 15.396], [9.069, 2.09, 17.111], [6.679, 4.213, 15.076], [3.216, 7.616, 17.316], [1.731, 10.594, 15.674], [8.16, 4.157, 17.456], [8.947, 8.767, 16.911], [9.5, 9.95, 19.118], [0.17, 3.304, 13.669], [3.008, 7.545, 19.39], [7.085, 1.813, 17.843], [1.375, 4.798, 14.676], [0.162, 1.522, 12.766], [7.759, 7.713, 19.586], [2.245, 10.551, 13.792], [1.149, 8.354, 17.163], [4.86, 0.497, 17.644], [9.979, 6.608, 15.764], [6.49, 9.835, 16.102]]}, "run_times": ["melt and quench of 2 cells with the learned potential PET-MAD, 64 runs (172 atoms): 2,159 to 5,336 s each on 4 vCPUs (AMD EPYC, Intel Xeon).", "r²SCAN relaxation, 128 runs (172 atoms): 265 to 5,356 s each on 16 vCPUs (AMD EPYC, Intel Xeon).", "HSE06 single point, 4 runs (172 atoms): 489 to 1,378 s each on 16 vCPUs (AMD EPYC, Intel Xeon)."]}